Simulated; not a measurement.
{"formula": "TlCaInCl6", "space_group": "P-31c", "property": "spin–orbit splittings at the band edges", "method": {"name": "r²SCAN with spin–orbit coupling", "program": "dft", "known_error": "In our tests on 11 semiconductors with no atom heavier than tellurium, r²SCAN's split-off energies were typically 5% under the measured ones (in Carrier and Wei, arXiv:cond-mat/0403409), while its gaps are usually too narrow, and its spin splittings have had only one test against measurement (Sakano et al., arXiv:1205.3005)."}, "notes": ["The bands, and so the gap, were made self-consistent with spin–orbit coupling, with no atom moved.", "The crystal has an inversion, which with time reversal keeps every level twofold, so no band's spins are split.", "Coordinates of k are in the reciprocal axes of the conventional cell.", "The remaining notes are on the crystal's structure and ground state.", "Without spin–orbit coupling, the gap in r²SCAN+rVV10 of a halide of Tl or Pb is typically about 10% too narrow."], "structure": {"cell": {"a": 6.892, "c": 13.207}, "sites": [["Tl", "2b", 0, 0, 0], ["Ca", "2c", "1/3", "2/3", 0.25], ["In", "2d", "2/3", "1/3", 0.25], ["Cl", "12i", 0.0218, 0.3835, 0.638]], "relaxed_in": "r²SCAN+rVV10", "starting_structure": "a calculated one from the Alexandria database"}, "values": {"r²SCAN_gap_without_the_coupling_eV": 3.62, "r²SCAN_gap_with_the_coupling_eV": 3.58, "valence_top_at": "near k = (0.33, 0.33, 0.37)", "conduction_bottom_at": "Γ", "valence_spin_splitting_meV": 0, "valence_spin_splitting_coefficient_α_eV_Å": 0, "conduction_spin_splitting_meV": 0, "conduction_spin_splitting_coefficient_α_eV_Å": 0}, "ground_state": {"method": "r²SCAN+rVV10", "program": "dft", "energy_above_hull_meV_per_atom": 26, "magnetic_order": "none"}, "notes_on_the_results": {"notes": ["Without the coupling, neither edge is a threefold level that lies clear of the other bands, so no split-off energy is given."]}, "run_times": {"this_property": ["r²SCAN single point, 2 runs (18 atoms): 18 s (32 k-points) and 38 s (75 k-points) on 4 vCPUs (Intel Xeon).", "r²SCAN single point with band energies (18 atoms, 32 k-points, bands at 24 k-points): 28 s on 16 vCPUs (Intel Xeon).", "r²SCAN single point with band energies (18 atoms, 32 k-points, bands at 9 k-points): 43 s on 4 vCPUs (Intel Xeon).", "r²SCAN+SOC single point with band energies (18 atoms, 32 k-points, with a search for the band edges over many further k-points): 22 s on 16 vCPUs (Intel Xeon).", "Together these used 20 vCPU-minutes."]}}